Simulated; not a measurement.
{"formula": "Mg2B2O5", "space_group": "P2_1/c", "property": "spin–orbit splittings at the band edges", "method": {"name": "r²SCAN with spin–orbit coupling", "program": "dft", "known_error": "In our tests on 11 semiconductors with no atom heavier than tellurium, r²SCAN's split-off energies were typically 5% under the measured ones (in Carrier and Wei, arXiv:cond-mat/0403409), while its gaps are usually too narrow, and its spin splittings have had only one test against measurement (Sakano et al., arXiv:1205.3005)."}, "notes": ["The bands, and so the gap, were made self-consistent with spin–orbit coupling, with no atom moved.", "The crystal has an inversion, which with time reversal keeps every level twofold, so no band's spins are split.", "Coordinates of k are in the reciprocal axes of the conventional cell.", "The remaining notes are on the crystal's structure and ground state.", "The gap in r²SCAN is typically 20 to 30% too narrow, by our tests."], "structure": {"cell": {"a": 9.19, "b": 3.112, "c": 12.324, "beta": 104.39}, "sites": [["Mg", "4e", 0.1026, 0.2138, 0.1863], ["Mg", "4e", 0.3546, 0.707, 0.1049], ["B", "4e", 0.1693, 0.1531, 0.4396], ["B", "4e", 0.3569, 0.7254, 0.8407], ["O", "4e", 0.0538, 0.213, 0.3478], ["O", "4e", 0.1801, 0.2218, 0.0465], ["O", "4e", 0.2584, 0.7242, 0.2384], ["O", "4e", 0.3004, 0.5744, 0.9307], ["O", "4e", 0.4952, 0.198, 0.1374]], "relaxed_in": "r²SCAN", "starting_structure": "a measured one from the Crystallography Open Database"}, "values": {"r²SCAN_gap_without_the_coupling_eV": 6.11, "r²SCAN_gap_with_the_coupling_eV": 6.11, "valence_top_at": "near k = (0.5, 0.17, 0)", "conduction_bottom_at": "Γ", "valence_spin_splitting_meV": 0, "valence_spin_splitting_coefficient_α_eV_Å": 0, "conduction_spin_splitting_meV": 0, "conduction_spin_splitting_coefficient_α_eV_Å": 0}, "ground_state": {"method": "r²SCAN", "program": "dft", "energy_above_hull_meV_per_atom": 0, "magnetic_order": "none"}, "notes_on_the_results": {"notes": ["Without the coupling, neither edge is a threefold level that lies clear of the other bands, so no split-off energy is given."]}, "run_times": {"this_property": ["r²SCAN+SOC single point with band energies (36 atoms, 30 k-points, with a search for the band edges over many further k-points): 24 s on 16 vCPUs (AMD EPYC)."]}}